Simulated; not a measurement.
{"material": "amorphous SiO₂/largely crystalline HfO₂ with an oxide layer of 75% Rb and 25% U", "family": "dipole layers between amorphous silica and largely crystalline hafnia", "design": {"dopant": "Rb", "codopant": "U", "share": 25}, "added_cations_1e14_per_cm2": {"Rb": 5.44, "U": 1.81}, "method": "Learned potentials made this structure. NEP89 quenched the two films, and PET-MAD relaxed them, and then, with every mass set to 25 u, melted the middle of the stack at 5000 K, held it at 3200 K for 4.5 ps, cooled it to 1400 K in 9 ps and then to 100 K, and relaxed it. r²SCAN at 500 eV (PAW, Γ point, dipole correction) then relaxed it for up to 12 steps, towards 0.12 eV/Å. Atoms tagged 0 stayed where the potentials put them, and those tagged 2 moved as one body. The undoped stacks' and crystalline oxides' values were calculated beforehand in the DFT code, with the same PAW files. A threshold shift is the vacuum step of a blank, which is the same stack with a layer of HfO₂, less this stack's.", "check_against_measurements": "This method missed its check: for six elements, differences between mean shifts were 0.32 V off, where 0.25 was allowed and predicting no change gives 0.44. That supports a large change's direction, and not its size. The other quantities are unchecked. No measured shift was compared for Rb. No measured shift was compared for U.", "limits": "There is no silicon channel, gate metal or fixed charge, and the layer was put at the interface by hand. The potentials have no explicit long-range electrostatics. PET-MAD's energies favour large dipoles more than r²SCAN's do, so it probably exaggerates differences between layers. The slab's free faces can set its gap. The melt's height is fixed by an assumed volume for each oxide, which the added thickness mostly repeats.", "note": "This is one small glass. Its step scatters from glass to glass by 0.6 to 1.2 V, depending on the layer, so only the mean of many is a prediction. A state's shares are as the DFT code divides it among the atoms, and another division would give other shares.", "zero_of_the_shifts": "The blank only adds HfO₂ to HfO₂, which should shift nothing, yet its vacuum step lies 0.26 ± 0.05 V from that of the stack with no layer, for an unknown cause. So the zero of these shifts is unsure by about that much, and those from the blank were mostly more negative than the measured ones.", "threshold_shift_of_all_cells_V": {"mean": -1.321, "standard_error": 0.109, "cells": 113, "mean_from_the_stack_with_no_layer": -1.048}, "r2SCAN": {"vacuum_step_hafnia_less_silica_eV": -0.244, "slab_gap_eV": 1.762, "highest_filled_state_shares": {"O": 0.95, "Si": 0.0, "Hf": 0.05, "Rb": 0.0, "U": 0.0}, "lowest_empty_state_shares": {"O": 0.09, "Si": 0.0, "Hf": 0.0, "Rb": 0.0, "U": 0.9}, "threshold_shift_V": -1.178, "largest_force_left_eV_per_angstrom": 0.114, "dopants": {"Rb": {"effective_coordination_number": 6.47, "oxygen_bond_angstrom": 2.966, "share_of_its_oxygens_on_Si": 0.61, "share_of_its_oxygens_on_Hf": 0.39}, "U": {"effective_coordination_number": 4.42, "oxygen_bond_angstrom": 2.0, "share_of_its_oxygens_on_Si": 0.09, "share_of_its_oxygens_on_Hf": 0.73}}, "Si_O_Si_bridges": 47, "oxygens_on_one_Si": 4, "O_O_bonds": 0}, "structure_from_the_learned_potentials": {"cell_angstrom": [10.5, 10.5, 30.0], "elements": "O O Si O O O O O O Si Si O Si Si Si O O O Si O O O Si O O O Si Si O O Si O O O Si O Si O O Si O O O O O Si O Si O Si Si O O Si Si Si O O O O O Si O O O O Si Si O O O O Hf Hf O Hf O O Hf O Hf O O Hf Hf O Hf O Hf O O O O O O Hf O O O O O Hf O Hf O O Hf Hf O O Hf O O O O O O O O O Hf O O O O Hf O O Hf Hf Hf O O Hf O Hf Hf O O O O O Hf O O Rb O O O O Rb U O Rb O O Rb Rb Rb U O", "tags": "10000100011111010100010000011110100100011101110110011100100100010010101011121212111122212122221111112211112121212221212212112212111122222222112211111111111111111", "positions_angstrom": [[5.164, 4.17, 10.298], [2.27, 1.735, 8.564], [4.449, 5.534, 6.366], [8.019, 7.15, 5.373], [8.524, 3.012, 6.598], [3.212, 7.547, 12.272], [5.318, 6.712, 5.625], [0.569, 9.319, 8.814], [6.514, 10.289, 7.864], [2.706, 0.709, 9.791], [1.656, 7.214, 12.371], [3.432, 7.287, 9.776], [0.615, 1.514, 11.742], [1.089, 9.903, 13.72], [6.81, 8.898, 8.681], [9.8, 2.012, 10.916], [5.598, 1.404, 6.001], [8.331, 9.091, 9.33], [6.651, 0.181, 6.266], [6.735, 7.722, 7.571], [9.37, 0.597, 8.017], [2.662, 10.323, 13.331], [8.494, 4.187, 7.711], [1.124, 5.967, 8.489], [9.398, 8.479, 7.064], [2.342, 7.92, 7.342], [1.857, 1.486, 6.976], [9.582, 3.562, 10.436], [3.822, 0.981, 10.956], [1.359, 5.697, 12.896], [7.619, 4.174, 12.75], [7.057, 4.287, 8.411], [3.458, 4.362, 12.477], [2.818, 5.676, 6.272], [5.484, 4.293, 8.756], [1.517, 2.78, 12.227], [4.62, 2.615, 6.498], [8.17, 0.663, 5.829], [8.886, 5.684, 7.294], [4.453, 7.827, 11.021], [4.768, 9.287, 11.916], [5.942, 4.122, 12.686], [1.88, 10.378, 6.744], [5.266, 6.435, 11.556], [8.124, 3.907, 11.164], [2.053, 6.376, 9.82], [4.791, 5.529, 7.961], [1.798, 4.412, 11.873], [5.816, 8.468, 9.883], [1.972, 9.331, 7.977], [1.638, 6.504, 7.022], [0.17, 4.512, 11.075], [7.711, 2.859, 13.756], [4.799, 4.85, 11.742], [9.27, 1.555, 6.694], [6.573, 7.714, 5.952], [1.066, 7.218, 10.821], [0.367, 1.914, 6.417], [4.869, 4.063, 5.766], [4.978, 1.093, 13.331], [4.868, 2.918, 8.1], [9.285, 6.987, 6.412], [3.149, 9.836, 8.969], [8.108, 5.527, 13.362], [9.59, 3.572, 8.739], [6.321, 9.27, 5.479], [4.014, 0.147, 12.425], [9.541, 9.507, 8.32], [1.391, 0.542, 10.702], [3.066, 2.214, 6.179], [2.47, 4.949, 10.426], [0.346, 6.641, 6.021], [5.068, 4.322, 20.598], [8.525, 4.451, 20.533], [1.821, 8.3, 19.448], [3.203, 0.789, 23.089], [6.703, 5.793, 20.99], [8.453, 9.881, 22.611], [5.153, 9.824, 20.515], [6.702, 7.476, 24.624], [1.252, 10.001, 20.39], [10.122, 3.38, 20.214], [10.197, 5.815, 21.017], [5.891, 2.496, 14.52], [10.202, 6.037, 23.1], [3.199, 4.663, 24.574], [8.456, 3.372, 24.197], [6.815, 8.57, 20.623], [4.954, 8.624, 24.195], [8.503, 5.876, 19.094], [1.454, 7.153, 22.808], [4.951, 1.908, 22.804], [4.953, 7.155, 22.806], [3.201, 9.913, 24.557], [6.73, 0.564, 20.957], [8.442, 9.873, 20.349], [0.831, 8.367, 13.179], [6.23, 1.525, 16.219], [4.993, 0.657, 18.879], [10.066, 8.613, 20.595], [10.201, 7.475, 24.623], [3.203, 6.036, 23.101], [4.667, 8.266, 19.303], [1.405, 4.339, 20.413], [5.211, 4.092, 15.459], [10.111, 0.589, 20.939], [6.702, 6.039, 23.098], [3.279, 1.928, 19.329], [10.207, 2.223, 24.617], [2.018, 3.328, 18.783], [8.453, 8.627, 24.195], [3.393, 3.152, 20.903], [8.458, 4.631, 22.618], [1.457, 1.907, 22.799], [1.448, 9.879, 22.61], [5.034, 5.698, 19.172], [6.705, 9.919, 24.567], [8.321, 8.406, 18.64], [4.958, 9.88, 22.611], [10.208, 4.665, 24.575], [10.236, 7.104, 19.296], [3.203, 2.219, 24.624], [7.761, 3.325, 17.74], [1.306, 5.812, 19.04], [4.948, 4.629, 22.618], [4.952, 3.372, 24.199], [6.788, 3.26, 20.28], [6.703, 4.666, 24.569], [3.15, 6.834, 19.163], [4.99, 5.126, 17.152], [6.745, 7.047, 19.213], [3.26, 0.32, 20.945], [8.451, 7.156, 22.806], [10.205, 0.788, 23.091], [6.703, 2.226, 24.62], [1.453, 8.623, 24.195], [6.703, 0.79, 23.092], [3.205, 7.473, 24.626], [10.202, 9.917, 24.566], [8.454, 1.907, 22.804], [0.646, 9.915, 15.274], [4.821, 3.273, 18.421], [1.456, 3.372, 24.196], [1.453, 4.628, 22.615], [10.343, 7.405, 17.242], [8.853, 7.092, 11.35], [1.888, 0.64, 18.868], [10.463, 9.917, 18.096], [8.063, 0.554, 18.587], [8.286, 8.588, 15.502], [10.405, 2.216, 17.668], [6.6, 1.953, 18.302], [6.414, 6.468, 17.208], [2.944, 9.435, 16.82], [3.461, 6.335, 17.22], [0.173, 0.52, 12.946], [6.679, 1.35, 10.591], [8.909, 5.372, 15.954], [5.951, 7.21, 14.248], [9.442, 9.187, 16.773], [3.191, 5.774, 20.931]]}, "structure_after_r2SCAN": {"cell_angstrom": [10.5, 10.5, 30.0], "elements": "O O Si O O O O O O Si Si O Si Si Si O O O Si O O O Si O O O Si Si O O Si O O O Si O Si O O Si O O O O O Si O Si O Si Si O O Si Si Si O O O O O Si O O O O Si Si O O O O Hf Hf O Hf O O Hf O Hf O O Hf Hf O Hf O Hf O O O O O O Hf O O O O O Hf O Hf O O Hf Hf O O Hf O O O O O O O O O Hf O O O O Hf O O Hf Hf Hf O O Hf O Hf Hf O O O O O Hf O O Rb O O O O Rb U O Rb O O Rb Rb Rb U O", "tags": "10000100011111010100010000011110100100011101110110011100100100010010101011121212111122212122221111112211112121212221212212112212111122222222112211111111111111111", "positions_angstrom": [[5.206, 4.152, 10.295], [2.27, 1.735, 8.564], [4.449, 5.534, 6.366], [8.019, 7.15, 5.373], [8.524, 3.012, 6.598], [3.324, 7.533, 12.222], [5.318, 6.712, 5.625], [0.569, 9.319, 8.814], [6.514, 10.289, 7.864], [2.772, 0.726, 9.767], [1.77, 7.236, 12.34], [3.503, 7.266, 9.731], [0.726, 1.57, 11.749], [1.362, 9.973, 13.63], [6.81, 8.898, 8.681], [9.908, 2.051, 10.921], [5.598, 1.404, 6.001], [8.329, 9.102, 9.324], [6.651, 0.181, 6.266], [6.735, 7.722, 7.571], [9.37, 0.597, 8.017], [2.892, 10.394, 13.179], [8.494, 4.187, 7.711], [1.124, 5.967, 8.489], [9.398, 8.479, 7.064], [2.342, 7.92, 7.342], [1.857, 1.486, 6.976], [9.689, 3.592, 10.408], [3.976, 0.988, 10.836], [1.467, 5.724, 12.885], [7.785, 4.226, 12.628], [7.057, 4.287, 8.411], [3.575, 4.402, 12.456], [2.818, 5.676, 6.272], [5.484, 4.293, 8.756], [1.632, 2.828, 12.231], [4.62, 2.615, 6.498], [8.17, 0.663, 5.829], [8.886, 5.684, 7.294], [4.548, 7.782, 10.974], [4.899, 9.238, 11.828], [6.129, 4.104, 12.609], [1.88, 10.378, 6.744], [5.393, 6.424, 11.531], [8.231, 4.018, 11.029], [2.124, 6.368, 9.792], [4.791, 5.529, 7.961], [1.926, 4.441, 11.858], [5.841, 8.402, 9.843], [1.972, 9.331, 7.977], [1.638, 6.504, 7.022], [0.286, 4.53, 11.048], [8.075, 2.844, 13.467], [4.942, 4.846, 11.754], [9.27, 1.555, 6.694], [6.573, 7.714, 5.952], [1.157, 7.224, 10.801], [0.367, 1.914, 6.417], [4.869, 4.063, 5.766], [5.305, 0.998, 13.114], [4.868, 2.918, 8.1], [9.285, 6.987, 6.412], [3.149, 9.836, 8.969], [8.275, 5.576, 13.244], [9.59, 3.572, 8.739], [6.321, 9.27, 5.479], [4.231, 0.137, 12.268], [9.541, 9.507, 8.32], [1.497, 0.576, 10.727], [3.066, 2.214, 6.179], [2.553, 4.941, 10.383], [0.346, 6.641, 6.021], [5.858, 4.026, 20.143], [9.37, 4.177, 20.054], [2.604, 8.041, 18.988], [4.026, 0.51, 22.613], [7.512, 5.507, 20.509], [9.276, 9.602, 22.134], [5.971, 9.544, 20.06], [7.524, 7.197, 24.148], [2.039, 9.75, 19.887], [10.951, 3.102, 19.696], [11.02, 5.516, 20.541], [6.372, 2.23, 14.304], [11.025, 5.758, 22.624], [4.021, 4.384, 24.098], [9.279, 3.093, 23.721], [7.608, 8.288, 20.217], [5.777, 8.345, 23.718], [9.319, 5.594, 18.616], [2.277, 6.874, 22.332], [5.774, 1.629, 22.328], [5.776, 6.876, 22.33], [4.023, 9.634, 24.081], [7.562, 0.303, 20.438], [9.284, 9.572, 19.932], [1.017, 8.445, 13.132], [6.911, 1.217, 15.881], [5.818, 0.386, 18.434], [10.879, 8.294, 20.224], [11.024, 7.196, 24.147], [4.026, 5.757, 22.624], [5.485, 7.993, 18.86], [2.223, 4.064, 19.94], [5.561, 3.695, 15.219], [10.912, 0.323, 20.475], [7.525, 5.76, 22.622], [4.094, 1.647, 18.862], [11.029, 1.944, 24.141], [2.883, 3.088, 18.302], [9.276, 8.348, 23.719], [4.185, 2.859, 20.458], [9.281, 4.352, 22.142], [2.28, 1.628, 22.322], [2.271, 9.6, 22.134], [5.79, 5.429, 18.739], [7.528, 9.64, 24.09], [9.076, 8.099, 18.288], [5.781, 9.601, 22.135], [11.03, 4.386, 24.099], [11.053, 6.844, 18.857], [4.026, 1.94, 24.148], [8.612, 2.942, 17.282], [2.113, 5.551, 18.566], [5.771, 4.35, 22.142], [5.775, 3.093, 23.723], [7.618, 2.998, 19.823], [7.526, 4.387, 24.092], [3.93, 6.592, 18.733], [5.704, 4.915, 16.761], [7.518, 6.761, 18.81], [4.061, 0.051, 20.458], [9.274, 6.877, 22.33], [11.028, 0.509, 22.615], [7.526, 1.947, 24.144], [2.276, 8.344, 23.719], [7.526, 0.511, 22.616], [4.028, 7.194, 24.15], [11.025, 9.638, 24.09], [9.277, 1.628, 22.328], [1.164, 10.024, 15.216], [5.659, 2.998, 18.04], [2.278, 3.093, 23.72], [2.276, 4.349, 22.139], [11.097, 7.314, 16.819], [8.942, 6.984, 11.098], [2.74, 0.357, 18.331], [11.143, 9.663, 18.009], [8.836, 0.196, 18.036], [8.94, 8.594, 15.238], [11.33, 1.99, 17.061], [7.409, 1.664, 17.938], [7.192, 6.178, 16.765], [3.557, 9.081, 16.335], [4.242, 6.187, 16.772], [0.348, 0.581, 12.976], [6.839, 1.476, 10.429], [9.74, 5.245, 15.512], [6.554, 7.502, 14.176], [10.072, 9.089, 16.585], [3.996, 5.493, 20.47]]}, "run_times": ["melt and quench of 2 cells with the learned potential PET-MAD, 64 runs (161 atoms): 2,244 to 7,553 s each on 4 vCPUs (AMD EPYC, Intel Xeon).", "r²SCAN relaxation, 122 runs (161 atoms): 326 to 2,683 s each on 16 vCPUs (AMD EPYC, Intel Xeon).", "HSE06 single point, 2 runs (161 atoms): 611 to 837 s each on 16 vCPUs (AMD EPYC)."]}